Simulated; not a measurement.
{"formula": "ZnInGaTe2Se2", "space_group": "P1", "property": "Pockels effect", "method": {"name": "r²SCAN perturbation theory for χ⁽²⁾, the Raman tensors and the Born charges, and r²SCAN+rVV10 finite displacements for the vibrations at Γ, in a clamped cell at 0 K and at low optical frequency", "program": "The DFT code, with our own scripts for combining those by Veithen, Gonze and Ghosez's formula", "known_error": "In our tests on ten bulk crystals with gaps over 1.5 eV in r²SCAN, a main entry was typically 16% from the measured one and 0.6 to 1.3 times it, but three or four times off against films of AlN and GaN, and other entries were rougher."}, "notes": ["r is in Voigt's notation, with x along a, y along b and z normal to both. Symmetry gives the entries that aren't listed, and all change sign in the inverted crystal.", "Each largest value is over all polarisations of the light and directions of the field. The field's sense, which isn't given, is the one that makes r positive, and its parts' signs follow that.", "A field E changes the refractive index n by −n³rE/2.", "The electrons' and the ions' parts are given for the six largest entries only.", "The values leave out spin–orbit coupling.", "The remaining notes are on the crystal's structure and ground state.", "The gap in r²SCAN+rVV10 is typically 20 to 30% too narrow, by our tests.", "With spin–orbit coupling a gap in r²SCAN+rVV10 is usually too narrow, so it needn't be nearer the real one than the gap without."], "values": {"largest_r_pm_per_V": 6.11, "largest_n3r_pm_per_V": 138, "largest_n3r_over_the_permittivity_along_the_field_pm_per_V": 12.6, "of_the_largest_r": {"light_polarised": "at θ = 52° from z and φ = −54° from x", "field": "at θ = 57° from z and φ = −46° from x", "electrons_part_pm_per_V": 5.02, "ions_part_pm_per_V": 1.1, "clamped_permittivity_along_the_field": 11.0, "vibrations_that_give_most": [{"frequency_cm-1": 64, "part_pm_per_V": 0.98, "kinetic_energy": "36% on Te, 26% on Se and 22% on In"}, {"frequency_cm-1": 178, "part_pm_per_V": -0.64, "kinetic_energy": "47% on Te, 35% on In and 13% on Zn"}]}, "r_pm_per_V": {"r52": -4.66, "r41": -4.61, "r63": -4.28, "r43": -1.03, "r22": -0.79, "r32": -0.69, "r21": 0.64, "r11": -0.48, "r53": -0.46, "r62": 0.42, "r12": 0.37, "r33": 0.34, "r23": 0.3, "r61": 0.29, "r42": 0.28, "r13": 0.06, "r31": 0.03, "r51": 0.0}, "electrons_parts_pm_per_V": {"r52": -3.99, "r41": -3.88, "r63": -4.09, "r43": -0.52, "r22": -0.4, "r32": -0.53}, "ions_parts_pm_per_V": {"r52": -0.67, "r41": -0.73, "r63": -0.19, "r43": -0.51, "r22": -0.39, "r32": -0.15}, "refractive_indices_for_light_polarised": {"at θ = 82° from z and φ = 4° from x": 2.757, "at θ = 55° from z and φ = 100° from x": 2.766, "at θ = 36° from z and φ = −97° from x": 2.857}}, "structure": {"cell": {"a": 5.882, "b": 5.954, "c": 7.055, "alpha": 113.91, "beta": 114.61, "gamma": 89.97}, "sites": [["Zn", "1a", 0, 0, 0], ["In", "1a", 0.5017, 0.4669, 0.0059], ["Ga", "1a", 0.7282, 0.2311, 0.5031], ["Te", "1a", 0.1091, 0.6143, 0.7198], ["Te", "1a", 0.9141, 0.8721, 0.2844], ["Se", "1a", 0.364, 0.3589, 0.2714], ["Se", "1a", 0.6174, 0.0844, 0.7354]], "relaxed_in": "r²SCAN+rVV10", "starting_structure": "a calculated one from the Open Quantum Materials Database"}, "ground_state": {"method": "r²SCAN+rVV10", "program": "dft", "energy_above_hull_meV_per_atom": 28, "magnetic_order": "none"}, "notes_on_the_results": {"notes": ["The electrons' response keeps r²SCAN's own gap, which is about 1.6 eV on its k-mesh, though a mesh can miss the band edges. The cell is clamped, as above its acoustic resonances, so the part that a piezoelectric strain adds is left out.", "The product n³r is largest for about the same light and field as r.", "The ratio of n³r to the clamped permittivity along the field is largest for about the same light and field as n³r. That permittivity is 10.9."]}, "run_times": {"this_property": ["r²SCAN DFPT Raman tensors and χ⁽²⁾ with their ground state (7 atoms, 4×4×4 k-mesh, 448-point k-mesh for the density and further k-points of its own for the field's response): 31 min on 16 vCPUs (Intel Xeon).", "r²SCAN+rVV10 finite-difference Γ-point phonons with their ground state (7 atoms, 96 k-points): 3.7 min on 16 vCPUs (Intel Xeon).", "r²SCAN DFPT permittivity and Born charges with their ground state (7 atoms, 96 k-points, 294-point k-mesh for the density and further k-points of its own for the field's response): 3.3 min on 16 vCPUs (Intel Xeon).", "Together these used 10 vCPU-hours."]}}